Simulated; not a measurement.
{"formula": "V3CP", "space_group": "Cmcm", "property": "Bader charges", "method": {"name": "r²SCAN, with Bader's analysis of the density", "program": "our DFT code", "known_error": "In our tests on over 100 crystals, our DFT code's and VASP's mean charges of an element differed by 0.01 e in the median, and by about 0.3 e at most, in perchlorates, where our DFT code's match a calculation with all the electrons."}, "notes": ["Sites are numbered by element in the order of the structure's list, and are given only where an element's atoms differ by 0.05 e or more.", "A Bader charge is not an oxidation state: in a salt it's usually smaller, and in an alloy it also counts how the atoms share the space.", "Our own script averages the atoms' charges, and gives any maximum of the density on a bond between two like atoms of a non-metal or metalloid to those atoms.", "Electrons between the atoms, as in an electride, count as an atom's unless the density has a maximum there."], "structure": {"cell": {"a": 3.108, "b": 9.622, "c": 7.48}, "sites": [["V", "4c", 0, 0.0639, 0.25], ["V", "8f", 0, 0.3648, 0.0551], ["C", "4a", 0, 0, 0], ["P", "4c", 0, 0.746, 0.25]], "relaxed_in": "r²SCAN", "starting_structure": "a calculated one from the Materials Project"}, "values": {"mean_charges_e": {"V": 1.14, "C": -1.81, "P": -1.61}, "charges_of_unlike_sites_e": {"V1": 1.19, "V2": 1.11}, "mean_basin_volumes_Å3": {"V": 9.4, "C": 10.7, "P": 17.0}}, "ground_state": {"method": "r²SCAN", "program": "our DFT code", "energy_above_hull_meV_per_atom": 11, "magnetic_order": "none"}, "run_times": {"this_property": ["Our DFT code, r²SCAN single point with Bader charges (10 atoms, 800 k-points): 24 s on 4 vCPUs (AMD EPYC)."]}}